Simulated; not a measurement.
{"formula": "CsPuMo2O8", "space_group": "P-3m1", "property": "magnetic ground state among collinear orders", "method": {"name": "r²SCAN+U (U = 1 eV on Pu and 2.7 eV on Mo)", "program": "dft", "known_error": "Our tests don't give its error for the magnetic order of a compound of Np or Pu, and it can choose the wrong order, or give one to a crystal that really has none."}, "notes": ["The moments are spins alone, and a site's is that within a sphere whose radius is about 0.4 of its atom's shortest bond.", "The values with spin–orbit coupling rest on a further run, with no atom moved and the spins started along c. All the others leave it out. A small change in an actinide's spin doesn't show that the coupling matters little.", "The moments on plutonium are the spins alone, without the orbital moment, which opposes the spin and is usually as large or larger. The real moments on plutonium, and their order, may be quite different, or they may vanish. With five 5f electrons plutonium's real moment is about 1 μB at most, and with six it is zero, so a larger spin here doesn't mean a larger real moment.", "With spin–orbit coupling a gap in r²SCAN+U is usually too narrow, so it needn't be nearer the real one than the gap without."], "caution": "Some of these results are doubtful; see the notes after them.", "values": {"magnetic_order": "ferromagnetic", "kind_of_order_is_decided_in_this_method": false, "net_moment_μB_per_formula_unit": 5.0, "magnetisation_T": 0.22, "site_moments_μB": {"Pu": 4.37}, "with_spin_orbit": {"sizes_of_spin_moments_μB": {"Pu": 4.21}, "net_spin_moment_μB_per_formula_unit": 4.85}, "without_it_on_the_same_k_points": {"sizes_of_spin_moments_μB": {"Pu": 4.37}, "net_spin_moment_μB_per_formula_unit": 5.0}, "list_of_orders": [{"order": "parallel spins", "energy_meV_per_magnetic_atom": 0}, {"order": "spins opposed in none of the Pu–Pu pairs at 6.05 Å and all at 8.36 Å", "energy_meV_per_magnetic_atom": 0.3}, {"order": "spins opposed in 2/3 of the Pu–Pu pairs at 6.05 Å and half at 8.36 Å", "energy_meV_per_magnetic_atom": 0.6}, {"order": "spins opposed in 2/3 of the Pu–Pu pairs at 6.05 Å and all at 8.36 Å", "energy_meV_per_magnetic_atom": 1.1}]}, "structure": {"cell": {"a": 6.049, "c": 8.363}, "sites": [["Cs", "1a", 0, 0, 0], ["Pu", "1b", 0, 0, 0.5], ["Mo", "2d", "1/3", "2/3", 0.2532], ["O", "2d", "1/3", "2/3", 0.0472], ["O", "6i", 0.1723, 0.8277, 0.3226]], "relaxed_in": "r²SCAN+U (U = 1 eV on Pu and 2.7 eV on Mo)", "starting_structure": "a calculated one from the Alexandria database"}, "ground_state": {"method": "r²SCAN+U", "program": "dft", "energy_above_hull_meV_per_atom": 37}, "notes_on_the_results": {"notes": ["By their coarse meshes of k-points, the list's energies can be several meV off.", "The magnetic order is undecided, since the lowest states are too close to rank with confidence. One of them has opposed spins and no net moment, and the values are for another.", "This is the lowest state found from seven collinear starts. The list's distances and energies, per Pu, are from rougher runs with fewer k-points, on the structure relaxed from parallel spins. With the full k-points, and relaxed only where that promised a gain, the best other state lies within 0.1 meV per Pu of it. In the rougher runs, an opposed order at +1.1 meV per Pu has a gap in r²SCAN+U that is 0.12 eV wider than parallel spins'. The list leaves out further states, from +1.2 up.", "An order of the f orbitals strains the crystal by up to 0.3% and shifts atoms by up to 0.01 Å, which is averaged out in the structure that is given.", "The electrons with a U may settle in several states, and this is the lowest that a search found in this cell. The orbitals with a U have less symmetry than the starting structure, and the atoms were free to follow."]}}